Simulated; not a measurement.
{"formula": "Cu2ZnGeTe4", "space_group": "I-4", "property": "point defect", "of": {"defect": "N on Te's site"}, "method": {"name": "r²SCAN+rVV10 supercell at one k-point, searched from several starting structures in PBEsol, corrected for its size, and set against HSE06's band edges", "program": "VASP 6.6.1, with our DFT code for the band edges and the permittivity, and pydefect 0.10.1 for the correction", "known_error": "Twenty-four acceptors' levels were 0.26 eV from measured ones on average, and mostly too deep; formation energies were 0.5 eV off for Schottky and Frenkel pairs, nearly all in halides, and a like calculation of neutral oxygen vacancies was 0.8 eV off; those tests had no host whose gap r²SCAN closes."}, "notes": ["N₂ is taken as no richer than at 1000 K and 1 bar, and all else is at 0 K.", "The remaining notes are on the crystal's structure and ground state.", "r²SCAN+rVV10 puts Cu's and Ag's filled d levels too high, so such a compound's gap is typically 0.6 to 1.1 eV too narrow, and can close."], "caution": "Some of these results are doubtful; see the notes after them.", "structure": {"cell": {"a": 5.991, "c": 11.923}, "sites": [["Cu", "2a", 0, 0, 0], ["Cu", "2c", 0, 0.5, 0.25], ["Zn", "2b", 0, 0, 0.5], ["Ge", "2d", 0, 0.5, 0.75], ["Te", "8g", 0.239, 0.2491, 0.1236]], "relaxed_in": "r²SCAN+rVV10", "starting_structure": "a calculated one from the Materials Project"}, "values": {"host_band_gap_eV": 0.55, "stable_charges": [0, -1], "transition_levels": [{"charges": "0/-1", "above_valence_band_eV": 0.02, "below_conduction_band_eV": 0.53, "kind": "shallow acceptor"}], "formation_energy_with_fermi_level_at_valence_band_top_eV": {"0": 2.89, "-1": 2.92}, "formation_energy_with_fermi_level_in_mid_gap_eV": 2.64, "growth_for_these_energies": {"favours_the_defect": "most", "chemical_potentials_from_elements_at_0_K_eV": {"N": -1.03, "Te": -0.14}, "in_equilibrium_with": ["the phases into which the crystal would decompose, in its place", "elemental Ge", "N₂ gas at 1000 K and 1 bar", "solid ZnTe from the Materials Project", "solid Cu₃GeTe₄ (structure by analogy)"]}}, "ground_state": {"method": "r²SCAN+rVV10", "program": "our DFT code", "energy_above_hull_meV_per_atom": 11, "magnetic_order": "none"}, "notes_on_the_results": {"notes": ["Charges from +1 to −1 were calculated, in a supercell of 48 atoms whose images lie 11.2 Å apart. There, at one mean-value k-point, away from Γ, VASP relaxed six defect structures with PBEsol, and then, with r²SCAN+rVV10, the best at each charge that the defect held. A relaxation stops, often at its first step in the second functional, once it is predicted to gain under 4 meV more in the first or 8 meV in the second, and that gain is counted. One that runs out of steps may have up to 50 meV left. The size correction (after Kumagai and Oba) uses a static permittivity of 14.5 to 14.8 by axis, from our DFT code's perturbation theory with r²SCAN. That functional gives this crystal a direct gap of only 0.22 eV, so the permittivity is a rough one, from a coarse k-mesh that avoids the points of high symmetry.", "Aligned by the mean electrostatic potential, HSE06's valence-band top lies 0.38 eV below r²SCAN+rVV10's, and its conduction-band bottom 0.12 eV above r²SCAN+rVV10's, whose gap is 0.05 eV with the supercell's settings. Since its bands meet or nearly do, r²SCAN+rVV10's edges needn't be the same states as HSE06's, so whatever rests on them is rough. Spin–orbit coupling is left out, and may narrow that gap by up to a few tenths of an eV. Unless it is said below, a deep level stays put while those edges move, so its depth changes by that edge's shift.", "The level (0/−1) is shallow: no deeper state of its hole was found by a search that began in PBEsol, and a hydrogen-like model with a calculated band mass of 0.33 free-electron masses binds it by roughly 0.021 eV.", "At a charge of −1, it has 1 Ge at 1.87 Å, 2 Cu at 1.97 Å and 1 Zn at 1.99 Å, where Te had 2 Cu at 2.54 to 2.57 Å, 1 Zn at 2.62 Å and 1 Ge at 2.64 Å, and lies 0.3 Å off the site, and 2 Cu atoms have moved 0.7 Å towards the defect's site.", "These energies put the crystal 11 meV per atom above its competing phases of other formulas, which is within the functional's error, so it is taken as level with them, which narrows the chemical potentials' range or fixes them.", "With so narrow a gap in r²SCAN the bands are far from parabolic, so the band mass is rough, and so is a shallow level's depth. Only the nearest neighbours are listed, so longer bonds may be left out."]}, "run_times": {"this_property": ["Our DFT code, r²SCAN single point, 2 runs (8 atoms): 10 s (4×4×4 k-mesh) and 24 s (432 k-points) on 4 vCPUs (AMD EPYC).", "Our DFT code, r²SCAN single point with band energies (8 atoms, 200 k-points, bands at 162 k-points): 18 s on 16 vCPUs (AMD EPYC).", "Our DFT code, r²SCAN single point with band energies, 3 runs (8 atoms): from 11 s (5×5×5 k-mesh, bands at 4 k-points) to 15 s (200 k-points, bands at 3 k-points) on 4 vCPUs (AMD EPYC), summing to 41 s.", "Our DFT code, HSE06 single point with band energies, 2 runs (8 atoms, 75 k-points, bands at 3 k-points): 68 to 72 s each on 16 vCPUs (AMD EPYC).", "Our DFT code, HSE06 single point (8 atoms, 75 k-points): 43 s on 16 vCPUs (AMD EPYC).", "Our DFT code, r²SCAN DFPT permittivity and Born charges with their ground state (8 atoms, 4×4×4 k-mesh): 3.2 min on 16 vCPUs (AMD EPYC).", "Our DFT code, r²SCAN DFPT Γ-point phonons with their ground state (8 atoms, 4×4×4 k-mesh): 11 min on 16 vCPUs (AMD EPYC).", "pydefect, finite-size charge corrections, 5 runs: 2 s each on 4 vCPUs (AMD EPYC), summing to 10 s.", "Its runs, timed or not, include those on the perfect crystal, and any on an element, but not those behind its hull of competing phases."]}}